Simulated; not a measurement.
{"formula": "Rh2B", "space_group": "Fdd2", "property": "orbital make-up of the electronic states", "method": {"name": "r²SCAN, with Löwdin's projections of the states", "program": "our DFT code", "known_error": "In our tests on 61 crystals, our DFT code and VASP agreed within 0.05 eV on a centre and 1 point on a share nine times in ten, but another choice of orbitals often changes a share by 10 to 60% of itself, and typically moves a centre by 0.1 eV, or by 0.3 for an early metal's d and 0.7 for a metal's p."}, "notes": ["Our DFT code projects the states on free atoms' orbitals, made orthogonal by Löwdin's method, and our own script averages over energy, so counts and shares are approximate.", "A shell's centre is the mean energy of the middle 80% of its filled states, over all its element's atoms, and its marks are the means around their 10% and 90% points. Its count includes its share of the bonds, so a formally empty shell has one too.", "Energies are from the Fermi level, and states are counted down to −12 eV, or −17 for B 2p. A shell may have gaps between its marks, so its centre is a mean and needn't be a level. Weight in a distant band can pull a mark far out, and the centre too.", "Densities of states are of both spins, and are converged to about 5%, except beside narrow peaks and in dips. Those at the Fermi level are averaged over about 0.1 eV, so beside a steep edge they take in its tail.", "The rest of the states lies in shells that aren't named, such as most elements' outer s, or in no orbital, as between the atoms. Most metals' empty p shells aren't projected on, so their neighbours' counts and shares take in part of that weight."], "caution": "The crystal's structure or ground state is in some doubt; see the notes after the results.", "structure": {"cell": {"a": 8.572, "b": 10.001, "c": 6.59}, "sites": [["Rh", "16b", 0.0256, 0.1296, 0], ["Rh", "16b", 0.0703, 0.1158, 0.565], ["B", "16b", 0.0443, 0.2273, 0.2791]], "relaxed_in": "r²SCAN", "starting_structure": "a calculated one from the Alexandria database"}, "values": {"filled_shells": {"Rh 4d": {"electrons_per_atom": 8.1, "centre_eV": -2.96, "lower_mark_eV": -5.9, "upper_mark_eV": -0.6}, "B 2p": {"electrons_per_atom": 2.4, "centre_eV": -4.5, "lower_mark_eV": -6.2, "upper_mark_eV": -1.7}}, "states_at_the_fermi_level_per_eV_per_atom": 0.83, "mean_states_per_eV_per_atom_in_ranges_from_the_fermi_level": {"−1.5 to 0 eV": 1.01, "−0.3 to 0 eV": 1.02, "0 to 0.3 eV": 0.69, "0 to 1.5 eV": 0.43}, "shares_at_the_fermi_level_percent": {"Rh 4d": 91, "B 2p": 4, "the rest": 5}, "states_at_the_fermi_level_per_eV_per_atom_of_its_element": {"Rh 4d": 1.14, "B 2p": 0.11}}, "ground_state": {"method": "r²SCAN", "program": "our DFT code", "energy_above_hull_meV_per_atom": 15, "magnetic_order": "none"}, "notes_on_the_results": {"notes": ["Within 1.5 eV of the Fermi level the density of states, per eV and atom and averaged over about 0.1 eV, is highest (1.24) at −0.30 eV. Within 1.5 eV of the Fermi level it is lowest (0.25) at +1.40 eV.", "The remaining notes are on the crystal's structure and ground state.", "The crystal lies 15 meV per atom above another structure of this formula, one from our own calculations in space group P2_1/m."]}, "run_times": {"this_property": ["Our DFT code, r²SCAN single point with density of states (12 atoms, 8×8×8 k-mesh, 14×14×14 k-mesh for the density of states): 83 s on 16 vCPUs (Intel Xeon)."]}}